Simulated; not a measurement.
{"formula": "InBO3", "space_group": "R-3c", "property": "point defect", "of": {"defect": "In vacancy"}, "method": {"name": "HSE06 supercell at one k-point, with the atoms held where r²SCAN left them after a search in PBEsol, and corrected for its size", "program": "VASP 6.6.1, with our DFT code for the band gap and the permittivities, and pydefect 0.10.1 for the correction", "known_error": "This sort of defect wasn't checked systematically, but donors' levels deeper than 0.1 eV were 0.3 eV from measured ones on average, and anion vacancies' 0.5 eV; it binds localised holes less deeply than our study in r²SCAN, by up to 2 eV in the widest gaps."}, "notes": ["Charges from +3 to −3 were calculated, in a supercell of 80 atoms whose images lie 9.7 Å apart. There, at one mean-value k-point, away from Γ, VASP relaxed 33 defect structures with PBEsol, and then, with r²SCAN, the best at each charge that the defect held. A relaxation stops, often at its first step in the second functional, once it is predicted to gain under 4 meV more in the first or 8 meV in the second, and that gain is counted. One that runs out of steps may have up to 50 meV left. The size correction (after Kumagai and Oba) uses a static permittivity of 9.3 to 9.5 by axis.", "VASP then ran HSE06 on six of the defect's structures and on the perfect cell, with the atoms held. Those are the states that were stable in r²SCAN or might become so, and the hybrid hasn't tested any other charge. The valence-band top is the perfect cell's highest level, moved by r²SCAN's step from its k-point to the true top, and the gap of 4.7 eV is HSE06's by our DFT code.", "The remaining notes are on the crystal's structure and ground state.", "The gap in r²SCAN is typically 20 to 30% too narrow, by our tests."], "caution": "Some of these results are doubtful; see the notes after them.", "values": {"stable_charges": null, "transition_levels": null}, "structure": {"cell": {"a": 4.841, "c": 15.511}, "sites": [["In", "6b", 0, 0, 0], ["B", "6a", 0, 0, 0.25], ["O", "18e", 0.2844, 0, 0.25]], "relaxed_in": "r²SCAN", "starting_structure": "a measured one from the Crystallography Open Database"}, "ground_state": {"method": "r²SCAN", "program": "our DFT code", "energy_above_hull_meV_per_atom": 0, "magnetic_order": "none"}, "notes_on_the_results": {"notes": ["Its levels in HSE06 aren't settled, since not every run finished soundly.", "Counting from the valence-band top, the study from r²SCAN's energies, in the same gap, has (+1/−2) unsettled at 1.03 eV; (−2/−3) at 2.68 eV. That study's energy at a charge of −2 isn't plain r²SCAN's, whose self-interaction tends to spread a carrier. The trapped hole's energy is taken from its orbital, as calculated in the same structure without that carrier.", "These further numbers aren't settled. By HSE06's own states, at +1, 0, −1, −2 and −3, (+1/0) lies 1.12 eV above the valence-band top, (0/−2) lies 1.43 eV above the valence-band top and (−2/−3) lies 1.98 eV above the valence-band top."]}, "run_times": {"this_property": ["Our DFT code, r²SCAN single point (10 atoms, 108 k-points): 4 s on 4 vCPUs (AMD EPYC 9R45).", "Our DFT code, HSE06 single point (10 atoms, 4×4×4 k-mesh): 5 s on 16 vCPUs (AMD EPYC).", "Our DFT code, r²SCAN single point with band energies (10 atoms, 196 k-points, bands at 4 k-points): 6 s on 4 vCPUs (Intel Xeon 6975P-C).", "Our DFT code, r²SCAN DFPT Γ-point phonons, permittivity and Born charges with their ground state (10 atoms, 108 k-points, further k-points of its own for the field's response): 21 s on 4 vCPUs (Intel Xeon 6975P-C).", "pydefect, finite-size charge corrections, 49 runs: 2 to 6 s each on 4 vCPUs, summing to 2.2 min.", "Its runs, timed or not, include those on the perfect crystal, and the semilocal search for the defect's structures."]}}